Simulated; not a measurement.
{"formula": "Nb2CAs", "space_group": "P6_3/mmc", "property": "orbital make-up of the electronic states", "method": {"name": "r²SCAN, with Löwdin's projections of the states", "program": "our DFT code", "known_error": "In our tests on 61 crystals, our DFT code and VASP agreed within 0.05 eV on a centre and 1 point on a share nine times in ten, but another choice of orbitals often changes a share by 10 to 60% of itself, and typically moves a centre by 0.1 eV, or by 0.3 for an early metal's d and 0.7 for a metal's p."}, "notes": ["Our DFT code projects the states on free atoms' orbitals, made orthogonal by Löwdin's method, and our own script averages over energy, so counts and shares are approximate.", "A shell's centre is the mean energy of the middle 80% of its filled states, over all its element's atoms, and its marks are the means around their 10% and 90% points. Its count includes its share of the bonds, so a formally empty shell has one too.", "Energies are from the Fermi level, and states are counted down to −17 eV. A shell may have gaps between its marks, so its centre is a mean and needn't be a level. Weight in a distant band can pull a mark far out, and the centre too.", "Densities of states are of both spins, and are converged to about 5%, except beside narrow peaks and in dips. Those at the Fermi level are averaged over about 0.1 eV, so beside a steep edge they take in its tail.", "The rest of the states lies in shells that aren't named, such as most elements' outer s, or in no orbital, as between the atoms. Most metals' empty p shells aren't projected on, so their neighbours' counts and shares take in part of that weight."], "structure": {"cell": {"a": 3.344, "c": 11.877}, "sites": [["Nb", "4f", "1/3", "2/3", 0.5944], ["C", "2a", 0, 0, 0], ["As", "2c", "1/3", "2/3", 0.25]], "relaxed_in": "r²SCAN", "starting_structure": "a calculated one from the Materials Project"}, "values": {"filled_shells": {"Nb 4d": {"electrons_per_atom": 4.1, "centre_eV": -3.76, "lower_mark_eV": null, "upper_mark_eV": -1.0}, "C 2p": {"electrons_per_atom": 3.2, "centre_eV": -4.73, "lower_mark_eV": -6.3, "upper_mark_eV": -3.0}, "As 4s": {"electrons_per_atom": 1.5, "centre_eV": -11.98, "lower_mark_eV": -13.2, "upper_mark_eV": -8.9}, "As 4p": {"electrons_per_atom": 3.6, "centre_eV": -4.06, "lower_mark_eV": -6.4, "upper_mark_eV": -1.6}}, "states_at_the_fermi_level_per_eV_per_atom": 0.33, "mean_states_per_eV_per_atom_in_ranges_from_the_fermi_level": {"−1.5 to 0 eV": 0.3, "−0.3 to 0 eV": 0.33, "0 to 0.3 eV": 0.36, "0 to 1.5 eV": 0.54}, "shares_at_the_fermi_level_percent": {"Nb 4d": 79, "As 4p": 11, "C 2p": 6, "As 4s": 1, "the rest": 3}, "states_at_the_fermi_level_per_eV_per_atom_of_its_element": {"Nb 4d": 0.53, "C 2p": 0.078, "As 4s": 0.016, "As 4p": 0.15}}, "ground_state": {"method": "r²SCAN", "program": "our DFT code", "energy_above_hull_meV_per_atom": 0, "magnetic_order": "none"}, "notes_on_the_results": {"notes": ["Part of Nb 4d lies far down, among the s bands, which pull its lower mark down to −9.0 eV, so that isn't given as a value.", "Within 1.5 eV of the Fermi level the density of states, per eV and atom and averaged over about 0.1 eV, is highest (1.01) at the upper end of that range. Within 1.5 eV of the Fermi level it is lowest (0.18) at −0.95 eV."]}, "run_times": {"this_property": ["Our DFT code, r²SCAN single point with density of states (8 atoms, 432 k-points, 3,174-point k-mesh for the density of states): 22 s on 4 vCPUs (AMD EPYC)."]}}